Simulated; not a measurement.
{"formula": "NbRuRhAu", "space_group": "Pmmm", "property": "electric field gradients and quadrupole couplings", "method": {"name": "r²SCAN", "program": "dft", "known_error": "These runs use the DFT code's usual PAW data, as the ground state did."}, "notes": ["The gradients are for atoms at rest. Vzz is the tensor's principal value of largest size. A coupling is the size of eQVzz/h, for the isotope's tabulated quadrupole moment Q (Stone, IAEA, INDC(NDS)-0833, 2021).", "Spin–orbit coupling is left out, which can move the gradients at and beside Au. In our tests it moved some heavy elements' by next to nothing, and Bi's in Bi₂Se₃ by over half.", "The gradients are those of the magnetic state, whose order, uneven filling of the orbitals or slight distortion can give a site a gradient or an asymmetry that the structure's symmetry forbids. Where it makes a site's atoms differ, the largest is given. An NQR line leaves out the hyperfine field of that order, which would split it."], "caution": "Some of these results are doubtful; see the notes after them.", "values": {"sites": {"Nb": {"Vzz_1e21_V_per_m2": -1.18, "asymmetry": 0.72, "isotope": "93Nb", "quadrupole_coupling_size_MHz": 9.13, "highest_NQR_line_MHz": 1.45}, "Ru": {"Vzz_1e21_V_per_m2": -4.05, "asymmetry": 0.65, "isotope": "101Ru", "quadrupole_coupling_size_MHz": 45.1, "highest_NQR_line_MHz": 12.6}, "Rh": {"Vzz_1e21_V_per_m2": 3.34, "asymmetry": 0.96}, "Au": {"Vzz_1e21_V_per_m2": 3.2, "asymmetry": 0.66, "Vzz_axis": "along b", "isotope": "197Au", "quadrupole_coupling_size_MHz": 42.3, "highest_NQR_line_MHz": 22.6}}}, "structure": {"cell": {"a": 3.74, "b": 3.992, "c": 4.083}, "sites": [["Nb", "1a", 0, 0, 0], ["Ru", "1f", 0.5, 0.5, 0], ["Rh", "1d", 0.5, 0, 0.5], ["Au", "1g", 0, 0.5, 0.5]], "relaxed_in": "r²SCAN", "starting_structure": "a calculated one from the Alexandria database"}, "ground_state": {"method": "r²SCAN", "program": "dft", "energy_above_hull_meV_per_atom": 67, "magnetic_order": "ferromagnetic"}, "notes_on_the_results": {"notes": ["By Löwdin's projections in the DFT code, Au's d orbitals hold 9.46 electrons, and dxy + dx²−y² − (dxz + dyz)/2 − dz² is 0.00, with z along the axis of Vzz. These counts move charge from anions to cations, so they compare only between sites with like neighbours, and to about 0.03 electron. A positive imbalance makes Vzz more positive, but uneven p orbitals, which aren't counted, often outweigh it.", "The gradient at Au is less sure than the known error says. Those of linear gold(I) were 11 to 38% too small, and those of square-planar gold(III) up to 1.9 mm/s off, most of all where the measured one is near zero.", "At Nb, Ru and Rh, a coarser mesh of k-points may change the gradient by up to a quarter, or by 0.04 × 10²¹ V/m² where it is small.", "Where the asymmetry is near 1, Vzz's sign and axis say little.", "The remaining notes are on the crystal's structure and ground state.", "DFT often gives a metal weak moments that the real one lacks, so this one's may not be real.", "Spin–orbit coupling takes the ground state's largest spin moment from 0.23 to 0.16 μB."]}, "run_times": {"this_property": ["r²SCAN single point with electric field gradients (4 atoms, 15,960 k-points, spin-polarised): 1.9 min on 16 vCPUs (Intel Xeon).", "r²SCAN single point with electric field gradients on a coarser k-mesh as a check (4 atoms, 6,300 k-points, spin-polarised): 78 s on 16 vCPUs (Intel Xeon).", "r²SCAN single point (4 atoms, 3,432 k-points, spin-polarised): 27 s on 16 vCPUs (AMD EPYC).", "Together these used 58 vCPU-minutes."]}}